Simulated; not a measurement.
{"formula": "SrAlSiH", "space_group": "P3m1", "property": "electric field gradients and quadrupole couplings", "method": {"name": "r²SCAN", "program": "dft", "known_error": "In our tests on 74 crystals, 83 quadrupole couplings of various elements lay typically 10% from the measured ones, and within 25% four times in five, though small ones can be far off."}, "notes": ["The gradients are for atoms at rest. Vzz is the tensor's principal value of largest size. A coupling is the size of eQVzz/h, for the isotope's tabulated quadrupole moment Q (Stone, IAEA, INDC(NDS)-0833, 2021).", "Our tests had no ²H."], "values": {"sites": {"Sr": {"Vzz_1e21_V_per_m2": 2.48, "asymmetry": 0.0, "isotope": "87Sr", "quadrupole_coupling_size_MHz": 18.3, "highest_NQR_line_MHz": 3.05}, "Al": {"Vzz_1e21_V_per_m2": 1.84, "asymmetry": 0.0, "Vzz_axis": "along c (towards a neighbouring H)", "isotope": "27Al", "quadrupole_coupling_size_MHz": 6.51, "highest_NQR_line_MHz": 1.95}, "Si": {"Vzz_1e21_V_per_m2": -1.23, "asymmetry": 0.0}, "H": {"Vzz_1e21_V_per_m2": 0.44, "asymmetry": 0.0, "isotope": "2H", "quadrupole_coupling_size_MHz": 0.031, "highest_NQR_line_MHz": 0.023}}}, "structure": {"cell": {"a": 4.217, "c": 4.973}, "sites": [["Sr", "1a", 0, 0, 0], ["Al", "1b", "1/3", "2/3", 0.459], ["Si", "1c", "2/3", "1/3", 0.5534], ["H", "1b", "1/3", "2/3", 0.1099]], "relaxed_in": "r²SCAN", "starting_structure": "a calculated one from the Materials Project"}, "ground_state": {"method": "r²SCAN", "program": "dft", "energy_above_hull_meV_per_atom": 0, "magnetic_order": "none"}, "notes_on_the_results": {"notes": ["By Löwdin's projections, Al's p orbital along the axis of Vzz holds 0.61 electrons, and the two across it 0.71 each on average. These counts move charge from anions to cations, so they compare only between sites with like neighbours, and to about 0.03 electron. In our tests an imbalance of under 0.2 electron followed the gradient poorly.", "The remaining notes are on the crystal's structure and ground state.", "At its size, the gap in r²SCAN is typically 20 to 40% too narrow, by our tests, and can be under half the real one."]}, "run_times": {"this_property": ["r²SCAN single point with electric field gradients (4 atoms, 486 k-points): 2 s on 4 vCPUs (AMD EPYC).", "r²SCAN single point (4 atoms, 486 k-points): 3 s on 4 vCPUs (AMD EPYC).", "Together these used 20 vCPU-seconds."]}}